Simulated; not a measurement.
{"series": "Monolayers with P on the site of an anion beside a vacancy on the site of an anion in the same plane of atoms", "what_changes": "the host", "about": "These values are gathered from the members' own records, and the series may have further members that aren't given here. A pair of members is compared in the methods that have both. The methods disagree on it if two put it in opposite orders, each by more than any stated margin, and it's otherwise too close to tell if one is within that margin. Signs are counted likewise. A percentage is null where the mean size is within the margin. Agreement between methods doesn't show that they're right.", "quantities": [{"quantity": "the neutral defect's formation energy, with every element from its own phase, in eV", "methods_and_checks": ["Plane-wave DFT, of single defects or pairs in free-standing monolayers, in cells of 72 to 252 sites at Γ, with no spin–orbit coupling. Each charge's lowest shape and spin was searched for, and charged cells are corrected to a lone defect. HSE06, r²SCAN+rVV10 and rev-vdW-DF2 are relaxed on their own lattices. The screened hybrid, whose exact exchange follows the sheet's screening, is a single point on HSE06's structure. X_Y is X on a site of Y, v a vacancy, ad an adatom and i an interstitial. The levels missed their lab check, by about 15% of the gap against 12 that were measured on substrates, and ordered those no better than chance. HSE06's type of doping was right in 24 of 26 cases. No formation energy was checked against a measurement."], "members": [{"member": "P_S–v_S in MoS₂", "HSE06": 4.86, "r²SCAN+rVV10": 4.9, "rev-vdW-DF2": 4.71}, {"member": "P_S–v_S in WS₂", "HSE06": 5.12, "r²SCAN+rVV10": 5.12, "rev-vdW-DF2": 4.9}, {"member": "P_Se–v_Se in WSe₂", "HSE06": 4.38, "r²SCAN+rVV10": 4.28, "rev-vdW-DF2": 3.95}, {"member": "P_Se–v_Se in MoSe₂", "HSE06": 4.33, "r²SCAN+rVV10": 4.29, "rev-vdW-DF2": 3.99}, {"member": "P_Te–v_Te in MoTe₂", "HSE06": 3.23, "r²SCAN+rVV10": 3.12, "rev-vdW-DF2": 2.88}, {"member": "P_Se–v_Se in InSe", "note": "At the charge 0, r²SCAN+rVV10 has another shape or spin than HSE06, and rev-vdW-DF2 starts from that.", "HSE06": 4.39, "r²SCAN+rVV10": 4.34, "rev-vdW-DF2": 3.78}, {"member": "P_S–v_S in HfS₂", "note": "A carrier spreads over the cell, so this value depends on the cell's size. In r²SCAN+rVV10 it moves by +0.15 eV from Γ to the zone's boundary.", "HSE06": 5.52, "r²SCAN+rVV10": 5.58, "rev-vdW-DF2": 5.01}, {"member": "P_Se–v_Se in PtSe₂", "note": "The defect overlaps its images, so this value depends on the cell's size. In r²SCAN+rVV10 it moves by +0.16 eV from Γ to the zone's boundary.", "HSE06": 2.99, "r²SCAN+rVV10": 2.95, "rev-vdW-DF2": 2.62}, {"member": "P_S–v_S in SnS₂", "HSE06": 3.25, "r²SCAN+rVV10": 3.49, "rev-vdW-DF2": 2.96}], "agreement": {"margin": 0.1, "all methods": {"on_each_member's_sign": {"agree": 9, "disagree": 0}, "on_each_pair's_order": {"agree": 32, "disagree": 0, "too_close_to_tell": 4}}, "r²SCAN+rVV10 against HSE06": {"on_each_member's_sign": {"agree": 9, "disagree": 0}, "on_each_pair's_order": {"agree": 32, "disagree": 0, "too_close_to_tell": 4}, "mean_difference": 0.0, "mean_absolute_difference_as_percent_of_the_mean_size": 1.8, "mean_absolute_difference_in_changes_between_members_as_percent_of_their_mean_size": 11.0}, "rev-vdW-DF2 against HSE06": {"on_each_member's_sign": {"agree": 9, "disagree": 0}, "on_each_pair's_order": {"agree": 32, "disagree": 0, "too_close_to_tell": 4}, "mean_difference": -0.363, "mean_absolute_difference_as_percent_of_the_mean_size": 8.6, "mean_absolute_difference_in_changes_between_members_as_percent_of_their_mean_size": 15.8}}}, {"quantity": "the (+1/0) level, in eV above the middle of each method's own gap", "methods_and_checks": ["Plane-wave DFT, of single defects or pairs in free-standing monolayers, in cells of 72 to 252 sites at Γ, with no spin–orbit coupling. Each charge's lowest shape and spin was searched for, and charged cells are corrected to a lone defect. HSE06, r²SCAN+rVV10 and rev-vdW-DF2 are relaxed on their own lattices. The screened hybrid, whose exact exchange follows the sheet's screening, is a single point on HSE06's structure. X_Y is X on a site of Y, v a vacancy, ad an adatom and i an interstitial. The levels missed their lab check, by about 15% of the gap against 12 that were measured on substrates, and ordered those no better than chance. HSE06's type of doping was right in 24 of 26 cases. No formation energy was checked against a measurement."], "members": [{"member": "P_S–v_S in MoS₂", "note": "HSE06's gap is 2.22 eV.", "HSE06": -1.28, "screened hybrid": -1.26, "r²SCAN+rVV10": -1.13, "rev-vdW-DF2": -1.12}, {"member": "P_S–v_S in WS₂", "note": "HSE06's gap is 2.36 eV.", "HSE06": -1.43, "screened hybrid": -1.39, "r²SCAN+rVV10": -1.25, "rev-vdW-DF2": -1.22}, {"member": "P_Se–v_Se in WSe₂", "note": "HSE06's gap is 2.08 eV. The defect overlaps its images, so this value depends on the cell's size. In r²SCAN+rVV10 it moves by -0.13 eV from Γ to the zone's boundary.", "HSE06": -1.3, "screened hybrid": -1.25, "r²SCAN+rVV10": -1.14, "rev-vdW-DF2": -1.08}, {"member": "P_Se–v_Se in MoSe₂", "note": "HSE06's gap is 1.98 eV.", "HSE06": -1.2, "screened hybrid": -1.16, "r²SCAN+rVV10": -1.07, "rev-vdW-DF2": -1.02}, {"member": "P_Te–v_Te in MoTe₂", "note": "HSE06's gap is 1.57 eV.", "HSE06": -0.77, "screened hybrid": -0.75, "r²SCAN+rVV10": -0.71, "rev-vdW-DF2": -0.67}, {"member": "P_Se–v_Se in InSe", "note": "HSE06's gap is 2.27 eV. At the charge 0, r²SCAN+rVV10 has another shape or spin than HSE06, and rev-vdW-DF2 starts from that.", "HSE06": -0.26, "screened hybrid": -0.33, "r²SCAN+rVV10": -0.55, "rev-vdW-DF2": -0.32}, {"member": "P_S–v_S in HfS₂", "note": "HSE06's gap is 2.18 eV. A carrier spreads over the cell, so this is a shallow, band-like level whose depth is mostly set by the cell's size, above all in the screened hybrid. In r²SCAN+rVV10 it moves by +0.08 eV from Γ to the zone's boundary.", "HSE06": 0.83, "screened hybrid": 0.85, "r²SCAN+rVV10": 0.59, "rev-vdW-DF2": 0.4}, {"member": "P_Se–v_Se in PtSe₂", "note": "HSE06's gap is 1.98 eV.", "HSE06": -0.58, "screened hybrid": -0.55, "r²SCAN+rVV10": -0.56, "rev-vdW-DF2": -0.46}, {"member": "P_S–v_S in SnS₂", "note": "HSE06's gap is 2.52 eV.", "HSE06": 0.47, "screened hybrid": 0.41, "r²SCAN+rVV10": 0.32, "rev-vdW-DF2": 0.27}], "agreement": {"margin": 0.1, "all methods": {"on_each_member's_sign": {"agree": 9, "disagree": 0}, "on_each_pair's_order": {"agree": 31, "disagree": 0, "too_close_to_tell": 5}}, "screened hybrid against HSE06": {"on_each_member's_sign": {"agree": 9, "disagree": 0}, "on_each_pair's_order": {"agree": 33, "disagree": 0, "too_close_to_tell": 3}, "mean_difference": 0.01, "mean_absolute_difference_as_percent_of_the_mean_size": 4.3, "mean_absolute_difference_in_changes_between_members_as_percent_of_their_mean_size": 4.9}, "r²SCAN+rVV10 against HSE06": {"on_each_member's_sign": {"agree": 9, "disagree": 0}, "on_each_pair's_order": {"agree": 32, "disagree": 0, "too_close_to_tell": 4}, "mean_difference": 0.00222, "mean_absolute_difference_as_percent_of_the_mean_size": 17.0, "mean_absolute_difference_in_changes_between_members_as_percent_of_their_mean_size": 22.3}, "rev-vdW-DF2 against HSE06": {"on_each_member's_sign": {"agree": 9, "disagree": 0}, "on_each_pair's_order": {"agree": 32, "disagree": 0, "too_close_to_tell": 4}, "mean_difference": 0.0333, "mean_absolute_difference_as_percent_of_the_mean_size": 20.7, "mean_absolute_difference_in_changes_between_members_as_percent_of_their_mean_size": 25.7}}}, {"quantity": "the (0/-1) level, in eV above the middle of each method's own gap", "methods_and_checks": ["Plane-wave DFT, of single defects or pairs in free-standing monolayers, in cells of 72 to 252 sites at Γ, with no spin–orbit coupling. Each charge's lowest shape and spin was searched for, and charged cells are corrected to a lone defect. HSE06, r²SCAN+rVV10 and rev-vdW-DF2 are relaxed on their own lattices. The screened hybrid, whose exact exchange follows the sheet's screening, is a single point on HSE06's structure. X_Y is X on a site of Y, v a vacancy, ad an adatom and i an interstitial. The levels missed their lab check, by about 15% of the gap against 12 that were measured on substrates, and ordered those no better than chance. HSE06's type of doping was right in 24 of 26 cases. No formation energy was checked against a measurement."], "members": [{"member": "P_S–v_S in MoS₂", "note": "HSE06's gap is 2.22 eV.", "HSE06": -0.28, "screened hybrid": -0.25, "r²SCAN+rVV10": -0.22, "rev-vdW-DF2": -0.25}, {"member": "P_S–v_S in WS₂", "note": "HSE06's gap is 2.36 eV.", "HSE06": -0.44, "screened hybrid": -0.4, "r²SCAN+rVV10": -0.36, "rev-vdW-DF2": -0.37}, {"member": "P_Se–v_Se in WSe₂", "note": "HSE06's gap is 2.08 eV.", "HSE06": -0.4, "screened hybrid": -0.35, "r²SCAN+rVV10": -0.31, "rev-vdW-DF2": -0.31}, {"member": "P_Se–v_Se in MoSe₂", "note": "HSE06's gap is 1.98 eV.", "HSE06": -0.26, "screened hybrid": -0.23, "r²SCAN+rVV10": -0.19, "rev-vdW-DF2": -0.23}, {"member": "P_Te–v_Te in MoTe₂", "note": "HSE06's gap is 1.57 eV.", "HSE06": -0.08, "screened hybrid": -0.05, "r²SCAN+rVV10": -0.04, "rev-vdW-DF2": -0.06}, {"member": "P_Se–v_Se in InSe", "note": "HSE06's gap is 2.27 eV. At the charge 0, r²SCAN+rVV10 has another shape or spin than HSE06, and rev-vdW-DF2 starts from that.", "HSE06": 0.04, "screened hybrid": 0.04, "r²SCAN+rVV10": -0.09, "rev-vdW-DF2": 0.05}, {"member": "P_S–v_S in HfS₂", "note": "HSE06's gap is 2.18 eV. A carrier spreads over the cell at one of the two charges, so this value depends on the cell's size. In r²SCAN+rVV10 it moves by -0.08 eV from Γ to the zone's boundary. At the charge -1 the carrier is lower when spread over the cell in HSE06 and r²SCAN+rVV10, where a higher state that holds it is counted.", "HSE06": 1.57, "screened hybrid": 1.49, "r²SCAN+rVV10": 1.53}, {"member": "P_Se–v_Se in PtSe₂", "note": "HSE06's gap is 1.98 eV.", "HSE06": 0.32, "screened hybrid": 0.37, "r²SCAN+rVV10": 0.34, "rev-vdW-DF2": 0.35}, {"member": "P_S–v_S in SnS₂", "note": "HSE06's gap is 2.52 eV.", "HSE06": 0.73, "screened hybrid": 0.76, "r²SCAN+rVV10": 0.71, "rev-vdW-DF2": 0.58}], "agreement": {"margin": 0.1, "all methods": {"on_each_member's_sign": {"agree": 7, "disagree": 0, "too_close_to_tell": 2}, "on_each_pair's_order": {"agree": 30, "disagree": 0, "too_close_to_tell": 6}}, "screened hybrid against HSE06": {"on_each_member's_sign": {"agree": 7, "disagree": 0, "too_close_to_tell": 2}, "on_each_pair's_order": {"agree": 32, "disagree": 0, "too_close_to_tell": 4}, "mean_difference": 0.02, "mean_absolute_difference_as_percent_of_the_mean_size": 8.3, "mean_absolute_difference_in_changes_between_members_as_percent_of_their_mean_size": 5.3}, "r²SCAN+rVV10 against HSE06": {"on_each_member's_sign": {"agree": 7, "disagree": 0, "too_close_to_tell": 2}, "on_each_pair's_order": {"agree": 31, "disagree": 0, "too_close_to_tell": 5}, "mean_difference": 0.0189, "mean_absolute_difference_as_percent_of_the_mean_size": 13.3, "mean_absolute_difference_in_changes_between_members_as_percent_of_their_mean_size": 11.3}, "rev-vdW-DF2 against HSE06": {"on_each_member's_sign": {"agree": 6, "disagree": 0, "too_close_to_tell": 2}, "on_each_pair's_order": {"agree": 24, "disagree": 0, "too_close_to_tell": 4}, "mean_difference": 0.0163, "mean_absolute_difference_as_percent_of_the_mean_size": 16.9, "mean_absolute_difference_in_changes_between_members_as_percent_of_their_mean_size": 15.5}}}]}